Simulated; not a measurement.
{"material": "amorphous Ge₀.₇Al₀.₃O₁.₈₅ on GaN", "family": "amorphous insulators on GaN and silicon carbide", "design": {"channel": "GaN", "host": "Ge", "guest": "Al", "share": 0.3, "nitrogen": 0}, "what": "one cell of amorphous Ge₀.₇Al₀.₃O₁.₈₅", "formula": "Al12Ge28O74", "method": "Quenched from the melt with the learned potential PET-MAD, which also gave the vibrations, and relaxed with its cell in r²SCAN (our DFT code). The gap with vibrations is from one snapshot, so its difference from the gap at rest is noisy. A gap is at Γ. It passes over one filled level for every 20 anions, and up to as many empty ones that are spread over fewer than ten atoms. The optical permittivity is from r²SCAN in VASP.", "check_against_measurements": {"summary": "Barriers for holes were compared with 18 photoemission values from three groups, mostly of simple oxides on GaN. A change of insulator within one group's values was 0.63 eV off, against 1.03 eV for predicting no change, but among the metal oxides alone it was hardly better than predicting no change. Barriers for electrons failed the same check (1.6 eV off, no better than no change), and oxynitrides, the interface's own dipole and the other properties are unchecked.", "properties": {"barrier for holes": {"bar": "missed, with an error in a change of 0.63 eV, where 0.5 was allowed and predicting no change gives 1.03", "least_change_taken_as_resolved": "0.65 eV"}}, "failed": {"barrier for electrons": "an error in a change of 1.63 eV, against a bar of 0.50 and 1.60 for predicting no change"}}, "known_limit": "Against 12 measured cases on GaN and SiC, ten of this method's conduction edges were within about 0.8 eV, as often high as low. MgO's was about 3 eV too low, and that of an oxide of Al and Ti 1.5 eV too high. So a change in the barrier for electrons between insulators was no better than predicting none.", "caveats": ["By our own rule, a cell is partly crystallised if its cations' strongest Bragg peak is over half a perfect crystal's. Glassy ones have 0.15 to 0.4 of it, and some lie between.", "The hybrid's gaps of these glasses can miss those of real films by about 2 eV either way. Silica's is 9.9 eV against a measured 8.9 (Afanas'ev and Stesmans, 2000), and MgO's barriers on GaN are 2.3 eV for holes and 0.1 for electrons, against a measured 1.2 and 2.8 (Supardan and colleagues, 2019)."], "quench_ps": 15.0, "partly_crystallised": false, "density_g_cm3": 3.351, "optical_permittivity_zz": 2.524, "gap_ev": {"r2scan": 3.705, "hse06": 4.904, "dielectric_dependent_pbe0": 7.212, "dielectric_dependent_pbe0_with_vibrations": 7.011}, "cations": {"Al": {"anions_around": 4.167, "median_bond_angstrom": 1.794}, "Ge": {"anions_around": 4.107, "median_bond_angstrom": 1.748}}, "largest_force_left_ev_angstrom": 0.048, "structure_from_learned_potential": {"lattice_angstrom": [[12.075, 0.0, 0.0], [0.0, 12.075, 0.0], [0.0, 0.0, 12.075]], "sites_fractional": [["O", 0.5916, 0.8825, 0.7972], ["O", 0.4807, 0.3803, 0.1393], ["O", 0.4702, 0.7875, 0.0149], ["Ge", 0.0847, 0.8231, 0.2358], ["Al", 0.2389, 0.506, 0.7663], ["O", 0.0024, 0.5041, 0.2397], ["O", 0.7, 0.7078, 0.9095], ["Ge", 0.0846, 0.305, 0.7814], ["Ge", 0.9554, 0.2907, 0.452], ["O", 0.1895, 0.8885, 0.7516], ["Al", 0.7226, 0.3525, 0.552], ["O", 0.9654, 0.3401, 0.0894], ["O", 0.6784, 0.0732, 0.9024], ["Al", 0.4764, 0.9187, 0.5144], ["Ge", 0.6207, 0.1437, 0.2071], ["Al", 0.9571, 0.7969, 0.7992], ["Ge", 0.141, 0.1323, 0.5898], ["O", 0.6535, 0.8005, 0.1623], ["Ge", 0.6998, 0.7932, 0.788], ["O", 0.4518, 0.5008, 0.5431], ["O", 0.1004, 0.1466, 0.0975], ["O", 0.1867, 0.8042, 0.5512], ["Ge", 0.1797, 0.9313, 0.8865], ["Ge", 0.6913, 0.1714, 0.7722], ["O", 0.8224, 0.3637, 0.4408], ["O", 0.3499, 0.4649, 0.8462], ["O", 0.7073, 0.04, 0.1392], ["Al", 0.7245, 0.3605, 0.3289], ["O", 0.0114, 0.7256, 0.6916], ["Ge", 0.7206, 0.4322, 0.7882], ["O", 0.825, 0.8981, 0.2907], ["O", 0.8858, 0.1905, 0.5312], ["O", 0.8174, 0.5066, 0.8678], ["O", 0.0962, 0.2511, 0.9191], ["O", 0.2098, 0.0674, 0.8994], ["Ge", 0.4533, 0.2738, 0.0468], ["Ge", 0.4375, 0.1362, 0.4078], ["O", 0.4422, 0.7491, 0.2477], ["O", 0.3139, 0.1599, 0.3426], ["O", 0.583, 0.4768, 0.8018], ["O", 0.0309, 0.3913, 0.5262], ["O", 0.3995, 0.8767, 0.6283], ["O", 0.2595, 0.4387, 0.6361], ["Ge", 0.5598, 0.488, 0.193], ["O", 0.7123, 0.2351, 0.2626], ["O", 0.2538, 0.8534, 0.9814], ["O", 0.1752, 0.2349, 0.6884], ["O", 0.0287, 0.0605, 0.6503], ["O", 0.5428, 0.0928, 0.3174], ["O", 0.9309, 0.7193, 0.9326], ["Ge", 0.1367, 0.6918, 0.6298], ["Ge", 0.549, 0.5195, 0.4428], ["O", 0.8296, 0.8558, 0.7818], ["O", 0.6955, 0.46, 0.2313], ["Ge", 0.4658, 0.3913, 0.812], ["O", 0.8356, 0.908, 0.0454], ["O", 0.682, 0.7042, 0.6747], ["O", 0.4993, 0.2919, 0.9112], ["O", 0.2226, 0.6437, 0.7339], ["Al", 0.2138, 0.2598, 0.3648], ["Ge", 0.3586, 0.8652, 0.27], ["O", 0.7269, 0.294, 0.8391], ["Al", 0.3777, 0.3779, 0.5597], ["O", 0.8012, 0.0882, 0.7243], ["O", 0.4372, 0.0038, 0.932], ["O", 0.9549, 0.2748, 0.308], ["O", 0.052, 0.9148, 0.1266], ["O", 0.4868, 0.0677, 0.5318], ["O", 0.374, 0.9555, 0.1562], ["O", 0.5383, 0.166, 0.0927], ["O", 0.5564, 0.5963, 0.0989], ["O", 0.659, 0.2392, 0.6221], ["Ge", 0.029, 0.362, 0.218], ["Ge", 0.261, 0.9024, 0.6262], ["Ge", 0.1612, 0.4542, 0.5278], ["Ge", 0.681, 0.7413, 0.5351], ["O", 0.4864, 0.5235, 0.3131], ["O", 0.5539, 0.1156, 0.7456], ["Al", 0.5533, 0.0076, 0.8499], ["Ge", 0.3863, 0.9042, 0.0197], ["O", 0.2603, 0.3741, 0.4494], ["Al", 0.5164, 0.1934, 0.6191], ["O", 0.1107, 0.4427, 0.7961], ["Al", 0.2047, 0.1701, 0.9982], ["O", 0.5999, 0.8521, 0.4993], ["O", 0.6279, 0.3922, 0.4426], ["O", 0.3904, 0.9288, 0.394], ["Al", 0.7779, 0.049, 0.0047], ["Ge", 0.9154, 0.1491, 0.6666], ["O", 0.1271, 0.5929, 0.5191], ["Ge", 0.9951, 0.2128, 0.0276], ["O", 0.8249, 0.5839, 0.0833], ["O", 0.163, 0.3321, 0.2515], ["O", 0.646, 0.624, 0.458], ["O", 0.1102, 0.1967, 0.4595], ["O", 0.8443, 0.6593, 0.3046], ["O", 0.0032, 0.7217, 0.1434], ["O", 0.9498, 0.268, 0.7436], ["Ge", 0.5319, 0.7336, 0.1335], ["O", 0.2479, 0.0395, 0.5731], ["O", 0.884, 0.1391, 0.9833], ["O", 0.0176, 0.8089, 0.362], ["Ge", 0.8717, 0.788, 0.3684], ["Ge", 0.9674, 0.8374, 0.0317], ["Al", 0.7478, 0.9015, 0.1736], ["O", 0.3162, 0.2403, 0.0449], ["O", 0.443, 0.3131, 0.6865], ["O", 0.7613, 0.4437, 0.6526], ["Ge", 0.9144, 0.6066, 0.1923], ["O", 0.8196, 0.7767, 0.5004], ["O", 0.0343, 0.8864, 0.9023], ["O", 0.4495, 0.2591, 0.4953], ["O", 0.2222, 0.8093, 0.2637], ["Ge", 0.8111, 0.6258, 0.9467]]}, "structure_after_r2scan": {"lattice_angstrom": [[12.173, -0.093, -0.15], [-0.093, 12.159, -0.132], [-0.15, -0.132, 11.86]], "sites_fractional": [["O", 0.5955, 0.8863, 0.7896], ["O", 0.4861, 0.3828, 0.1323], ["O", 0.4905, 0.7981, 0.0104], ["Ge", 0.0839, 0.8301, 0.2445], ["Al", 0.2403, 0.5001, 0.7736], ["O", 0.9982, 0.5099, 0.2331], ["O", 0.696, 0.7115, 0.9091], ["Ge", 0.0903, 0.2895, 0.7795], ["Ge", 0.95, 0.2906, 0.4474], ["O", 0.1787, 0.9078, 0.7447], ["Al", 0.7221, 0.3606, 0.5563], ["O", 0.9681, 0.3412, 0.0774], ["O", 0.6824, 0.0735, 0.8995], ["Al", 0.4715, 0.9249, 0.5147], ["Ge", 0.6208, 0.1426, 0.2065], ["Al", 0.9557, 0.7912, 0.8005], ["Ge", 0.1337, 0.1228, 0.5755], ["O", 0.6552, 0.8022, 0.1814], ["Ge", 0.7003, 0.7962, 0.7878], ["O", 0.4511, 0.5033, 0.5404], ["O", 0.0994, 0.1541, 0.1123], ["O", 0.1937, 0.7881, 0.5543], ["Ge", 0.1823, 0.9197, 0.8891], ["Ge", 0.6947, 0.171, 0.7708], ["O", 0.8218, 0.3666, 0.4467], ["O", 0.3566, 0.4671, 0.8508], ["O", 0.7082, 0.0395, 0.1404], ["Al", 0.7236, 0.3648, 0.3308], ["O", 0.0108, 0.7227, 0.6904], ["Ge", 0.7225, 0.4289, 0.7987], ["O", 0.8359, 0.9037, 0.2921], ["O", 0.8839, 0.1839, 0.5169], ["O", 0.8142, 0.5054, 0.8872], ["O", 0.1009, 0.2302, 0.9172], ["O", 0.2188, 0.0471, 0.9353], ["Ge", 0.4546, 0.2705, 0.0451], ["Ge", 0.4332, 0.1393, 0.4005], ["O", 0.4368, 0.7466, 0.2375], ["O", 0.3086, 0.1604, 0.3349], ["O", 0.5866, 0.4718, 0.8121], ["O", 0.0335, 0.3814, 0.5308], ["O", 0.3952, 0.8895, 0.6314], ["O", 0.2631, 0.4375, 0.6385], ["Ge", 0.5642, 0.4919, 0.1887], ["O", 0.7083, 0.2353, 0.2713], ["O", 0.2701, 0.8316, 0.9588], ["O", 0.1763, 0.2203, 0.6828], ["O", 0.0209, 0.0535, 0.6345], ["O", 0.5351, 0.0929, 0.3097], ["O", 0.9267, 0.7178, 0.9362], ["Ge", 0.1351, 0.6835, 0.6345], ["Ge", 0.5484, 0.5255, 0.4425], ["O", 0.8318, 0.8548, 0.7852], ["O", 0.6982, 0.4603, 0.2291], ["Ge", 0.4668, 0.3904, 0.8141], ["O", 0.8352, 0.907, 0.0481], ["O", 0.6817, 0.7061, 0.6717], ["O", 0.4923, 0.2837, 0.9057], ["O", 0.2138, 0.6362, 0.746], ["Al", 0.2079, 0.2573, 0.3576], ["Ge", 0.356, 0.8617, 0.2626], ["O", 0.7319, 0.2916, 0.8454], ["Al", 0.3789, 0.3793, 0.5558], ["O", 0.7973, 0.0874, 0.7138], ["O", 0.4414, 0.003, 0.9251], ["O", 0.9449, 0.2856, 0.2999], ["O", 0.0549, 0.918, 0.131], ["O", 0.4813, 0.0738, 0.5275], ["O", 0.3675, 0.9503, 0.1475], ["O", 0.5445, 0.1673, 0.0861], ["O", 0.5606, 0.5999, 0.0954], ["O", 0.6601, 0.2457, 0.6216], ["Ge", 0.0241, 0.3691, 0.2126], ["Ge", 0.2559, 0.9017, 0.6219], ["Ge", 0.1618, 0.4474, 0.5292], ["Ge", 0.678, 0.7516, 0.5334], ["O", 0.4887, 0.5255, 0.3081], ["O", 0.5566, 0.1185, 0.7407], ["Al", 0.5554, 0.0101, 0.8435], ["Ge", 0.3925, 0.9009, 0.009], ["O", 0.2587, 0.3684, 0.4497], ["Al", 0.5182, 0.1988, 0.6152], ["O", 0.1197, 0.4254, 0.8028], ["Al", 0.2059, 0.1632, 0.0154], ["O", 0.5941, 0.8594, 0.5038], ["O", 0.6303, 0.403, 0.4446], ["O", 0.3892, 0.9281, 0.3889], ["Al", 0.7796, 0.0456, 0.0053], ["Ge", 0.9118, 0.1431, 0.6546], ["O", 0.1235, 0.5833, 0.5215], ["Ge", 0.9982, 0.2093, 0.027], ["O", 0.8088, 0.61, 0.0974], ["O", 0.1561, 0.3419, 0.2532], ["O", 0.6419, 0.6346, 0.4519], ["O", 0.1053, 0.1924, 0.4472], ["O", 0.8563, 0.6645, 0.3244], ["O", 0.9985, 0.7286, 0.1523], ["O", 0.9539, 0.2584, 0.7387], ["Ge", 0.5368, 0.7365, 0.1332], ["O", 0.2336, 0.0271, 0.551], ["O", 0.8887, 0.1304, 0.9838], ["O", 0.0227, 0.8237, 0.3751], ["Ge", 0.8774, 0.7999, 0.3788], ["Ge", 0.9666, 0.8378, 0.0363], ["Al", 0.7503, 0.9036, 0.1774], ["O", 0.3184, 0.2391, 0.0543], ["O", 0.4444, 0.3158, 0.6826], ["O", 0.765, 0.4472, 0.6637], ["Ge", 0.9104, 0.6151, 0.2012], ["O", 0.8147, 0.7962, 0.5072], ["O", 0.0383, 0.8774, 0.9061], ["O", 0.4523, 0.2637, 0.4871], ["O", 0.2205, 0.8054, 0.2638], ["Ge", 0.8039, 0.6319, 0.9536]]}, "run_times": ["r²SCAN and HSE06 on the channel's crystal in our DFT code (4 atoms): 11 s on 16 vCPUs (Intel Xeon).", "melt, quench and vibrations of the glass with PET-MAD, 6 runs (114 atoms): 1,152 to 2,386 s each on 4 vCPUs (AMD EPYC, Intel Xeon).", "r²SCAN relaxation of the glass in our DFT code, 6 runs (114 atoms): 178 to 1,010 s each on 16 vCPUs (Intel Xeon).", "levels of the glass in our DFT code, once with HSE06 and twice with dielectric-dependent PBE0, 6 runs (114 atoms): 486 to 1,150 s each on 16 vCPUs (AMD EPYC, Intel Xeon).", "melt and quench of the insulator on the channel with PET-MAD, 10 runs (291 atoms): 1,001 to 6,511 s each on 16 vCPUs (AMD EPYC, Intel Xeon).", "r²SCAN relaxation of the stack in our DFT code, 10 runs (381 atoms): 354 to 952 s each on 16 vCPUs (AMD EPYC, Intel Xeon)."]}